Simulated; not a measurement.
{"formula": "CaCdSnF6", "space_group": "P312", "property": "band gap", "method": {"name": "HSE06, without phonons or spin–orbit coupling, but for the values that name the coupling", "program": "dft"}, "notes": ["HSE06's band edges were sought on its k-mesh, at points where the ground state's bands lie at or near their edges, and where its own levels pointed to a narrower gap. So a place that symmetry doesn't fix is usually taken from those bands, and is only rough.", "The change that spin–orbit coupling makes to the gap is from HSE06 made self-consistent with it.", "Coordinates of k are in the reciprocal axes of the conventional cell."], "values": {"band_gap_eV": 4.39, "gap_type": "indirect", "valence_top_at": "near k = (0.65, −0.32, 0.25)", "conduction_bottom_at": "A", "least_direct_gap_eV": 4.54, "least_direct_gap_at": "A", "band_gap_with_spin_orbit_eV": 4.37, "least_direct_gap_with_spin_orbit_eV": 4.52}, "structure": {"cell": {"a": 5.939, "c": 4.804}, "sites": [["Ca", "1a", 0, 0, 0], ["Cd", "1c", "1/3", "2/3", 0], ["Sn", "1f", "2/3", "1/3", 0.5], ["F", "6l", 0.0115, 0.3353, 0.2343]], "relaxed_in": "r²SCAN", "starting_structure": "a calculated one from the Alexandria database"}, "ground_state": {"method": "r²SCAN", "program": "dft", "energy_above_hull_meV_per_atom": 127, "band_gap_eV": 3.51, "band_gap_with_spin_orbit_eV": 3.49, "magnetic_order": "none"}, "notes_on_the_results": {"on_the_method": {"known_error": "In our tests on ten ionic halides to which it gave 4 to 6 eV, HSE06 was 1.1 to 2.6 eV narrower than the measured band gap."}}, "run_times": {"this_property": ["HSE06 single point with band energies, 2 runs (9 atoms): 8 s (36 k-points, bands at 1 k-point) and 26 s (4×4×4 k-mesh, bands at 3 k-points) on 16 vCPUs.", "HSE06+SOC single point with band energies (9 atoms, 36 k-points, bands at 1 k-point): 2.2 min on 16 vCPUs (Intel Xeon).", "Together these used 44 vCPU-minutes."]}}